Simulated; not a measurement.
{"formula": "KCa(CO3)F", "space_group": "P-6m2", "property": "lattice thermal conductivity", "of": {"temperature_K": 300}, "method": {"name": "the phonons' Boltzmann equation with three-phonon, four-phonon and isotope scattering, and wave-like tunnelling between branches, on forces from r²SCAN", "program": "The DFT code, phono3py 4.13 and FourPhonon 1.3, with our own scripts for the force constants", "known_error": "In our tests near 300 K, some in PBEsol, crystals that were too anharmonic for this method or had imaginary modes came out at 0.3 to 4 times the measured value."}, "notes": ["Wavevectors q are in the reciprocal axes of the conventional cell.", "The remaining notes are on the crystal's structure and ground state.", "The gap in r²SCAN is typically 20 to 30% too narrow, by our tests."], "caution": "Some of these results are doubtful; see the notes after them.", "structure": {"cell": {"a": 5.079, "c": 4.457}, "sites": [["K", "1a", 0, 0, 0], ["Ca", "1d", "1/3", "2/3", 0.5], ["C", "1f", "2/3", "1/3", 0.5], ["O", "3k", 0.8127, 0.1873, 0.5], ["F", "1c", "1/3", "2/3", 0]], "relaxed_in": "r²SCAN", "starting_structure": "a measured one from the Crystallography Open Database"}, "values": {"conductivity_W_per_m_K": null}, "ground_state": {"method": "r²SCAN", "program": "dft", "energy_above_hull_meV_per_atom": 0, "magnetic_order": "none"}, "notes_on_the_results": {"notes": ["The conductivity isn't settled, since the calculation gives its phonons a mean width of 9.9% of their frequencies, which is too wide for the method, whose limit is 8%. That width may be the method's error, since the crystal has stiff bonds, with phonons up to 1553 cm⁻¹, and where such bonds swing, as in a molecular ion, this method can overstate four-phonon scattering. Without four-phonon scattering, whose calculated rates are unsure once they are so high, the mean width would be 2.6%. The fitted force constants give no imaginary phonon.", "The solution itself came to 1.73 W/(m K), as a mean over directions. That and the figures below may be far off, and count as no values. In our tests, crystals that were too anharmonic mostly came out at 0.4 to 0.9 times their measured conductivities, but CuI at 4 times. The force constants were fitted to the forces in 114 randomly displaced supercells, with Born charges found by perturbation theory with r²SCAN.", "By direction, the solution came to 1.40 W/(m K) in the plane of a and b, and 2.38 along c.", "The heat capacity is 2.12 MJ/(m³ K). In displacements as large as classical thermal motion's, the cubic forces are 13% of the harmonic ones. The strongest bonds set that figure, which says little of a loosely held atom. Over all the modes, most of which carry little heat, the phonons' widths are on average 9.9% of their frequencies, and would be 2.6% without four-phonon scattering. Four-phonon collisions make 39% of the scattering of those that carry the heat.", "Half of the heat is carried by phonons below 89 cm⁻¹, and nine tenths below 300, in a spectrum that reaches 1553 and whose widest gap runs from 1096 to 1462. Half is carried by free paths of over 2.6 nm, in modes that hold 2.7% of the heat capacity. Half is carried by phonons that are faster than 3.0 km/s, and half by those that live longer than 0.93 ps. These medians follow whichever modes still carry the heat, so more scattering can raise them.", "By frequency, in steps of 50 cm⁻¹ from zero, the shares of the heat are 27, 25, 8, 7, 14, 9, 5, 0 and 4%, with 1% above 450. By branch, counted from the lowest at each wavevector, the first 6 carry 21, 19, 15, 2, 2 and 2%, and the other 15 together 40%.", "These are the 8 modes with the largest shares of the heat on this mesh of 1,573 wavevectors, each with its number of equivalent wavevectors, its frequency, speed and lifetime, and their joint share: branch 3 at q = (1/11, 0, 1/13), ×12, 53 cm⁻¹, 5.7 km/s, 3.2 ps, 3.7%; branch 1 at q = (1/11, 0, 0), ×6, 21 cm⁻¹, 2.9 km/s, 16 ps, 3.1%; branch 2 at q = (1/11, 0, 1/13), ×12, 36 cm⁻¹, 3.8 km/s, 5.8 ps, 3.0%; branch 1 at q = (1/11, 0, 1/13), ×12, 30 cm⁻¹, 3.4 km/s, 6.3 ps, 2.6%; branch 3 at q = (1/11, 0, 0), ×6, 44 cm⁻¹, 6.0 km/s, 3.2 ps, 2.5%; branch 2 at q = (1/11, 0, 0), ×6, 25 cm⁻¹, 3.6 km/s, 7.9 ps, 2.2%; branch 1 at q = (0, 0, 1/13), ×2, 17 cm⁻¹, 2.9 km/s, 42 ps, 2.2%; branch 2 at q = (0, 0, 1/13), ×2, 17 cm⁻¹, 2.9 km/s, 42 ps, 2.2%. The modes nearest Γ also stand for the longer waves that the mesh misses, so their shares, and those of the lowest frequencies, depend on the mesh. The four-phonon rates are sampled at random, so the lifetime and share of a mode that is scattered mostly that way can be far off.", "It would be 91% higher without four-phonon scattering, the same with one isotope of each element, and the same by relaxation times, which treat every collision as resisting the flow. The rise without four-phonon scattering is more than those collisions' share suggests, partly since it rests on modes with little other scattering, which are sampled coarsely. Tunnelling between modes gives 21% of it, or 0.36 W/(m K), which is left out of the shares of the heat above. Our own correction for the longest sound waves, which phono3py's mesh samples poorly, gives 8% of the conductivity. In grains of 100 nm, whose walls scatter every phonon, it is 1.58 W/(m K), or 91% as much. That includes 0.36 W/(m K) of tunnelling, which was calculated again with the walls' scattering added to the modes' widths. Of the heat in those grains, tunnelling aside, half is carried below 118 cm⁻¹ and nine tenths below 303, and the lowest three branches carry 49%. With tunnelling, the conductivity within such a grain is 1.30 W/(m K) along a, 1.30 along b and 2.16 along c. Tunnelling isn't calculated again for the mean values without four-phonon scattering and with one isotope of each element, but is held at 0.36 W/(m K).", "By the fitted force constants, the lowest optical mode at Γ is 121 cm⁻¹, moving the atoms mostly perpendicular to c, with 55% of its kinetic energy on F and 44% on K; and the lowest mode of the waves that double the cell, at L, is 65 cm⁻¹, with 36% of its kinetic energy on F, 28% on O and 28% on K. A mode can be low because its atoms are heavy, so these shares needn't show which atom is held most loosely.", "At 300 K its phonons are strongly damped. Heat then also shifts their frequencies, which is left out, and can change the value by a third or more. The widths and the four-phonon share may be too high, and the conductivity too low, since the crystal has stiff bonds, with phonons up to 1553 cm⁻¹, and where such bonds swing, as in a molecular ion, this method can overstate four-phonon scattering.", "A separate calculation of its harmonic spectrum, by frozen waves, found no imaginary mode at its own wavevectors."]}, "run_times": {"this_property": ["Drawing of randomly displaced supercells: 1 s on 4 vCPUs (AMD EPYC).", "r²SCAN single point, 118 runs: from 5 s (21 atoms, 9 k-points) to 22 s (35 atoms, 12 k-points) on 4 vCPUs (AMD EPYC), summing to 23 min.", "r²SCAN DFPT permittivity and Born charges with their ground state (7 atoms, 5×5×5 k-mesh, further k-points of its own for the field's response): 13 s on 4 vCPUs (AMD EPYC).", "phono3py and FourPhonon, phonon Boltzmann transport with three-phonon scattering and randomly sampled four-phonon processes, after a fit of force constants to given forces (7 atoms, 1,573 three-phonon q-points): 2.3 min on 16 vCPUs (Intel Xeon).", "Together these used 2.2 vCPU-hours."]}}